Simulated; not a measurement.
{"formula": "LaAlO3", "space_group": "R-3c", "property": "a dopant's or impurity's charge states, levels and formation energy", "of": {"defect": "Sn on La's site"}, "series": ["Guests on La's site in LaAlO3 (R-3c)", "Sn on La's site in different crystals"], "results": {"r²SCAN": {"method": {"name": "r²SCAN supercell at one k-point, searched from several starting structures in PBEsol, corrected for its size, and set against HSE06's band edges, with the energies of the states that are stable or nearly so from a larger supercell of 200 atoms", "program": "VASP 6.6.1 for the supercells and the alignment of the band edges, and our DFT code for the host's permittivities, gap in HSE06 and competing phases, with our own scripts for the search, the relaxations and the size correction", "known_error": "As it's run here, 16 levels of single donors were 0.12 eV from measured ones on average, or 39% of their mean depth. It gave no value for 4 more, which may be the harder ones. The tests of the method as it's run here weren't blind: the calculation, and our rules for which values count, were refined after results on those cases had been seen, though nothing was fitted to them. With earlier builds and no larger supercell, a blind test missed our pass mark on 20 donors, whose depths were 0.15 eV from measured ones on average (75% of the mean depth). Formation energies were checked only for 8 interstitial 3d metals in Si, and were 0.43 eV (16%) from measured ones on average, and mostly too low.", "formation_energies": "They are VASP's, all lowered by 0.05 eV, which is our DFT code's difference from it on single points at a charge of −1, each with its own elements. That is because VASP's PAW files here are lighter."}, "values": {"host_band_gap_in_HSE06_eV": 5.32, "stable_charges": [1, -1], "transition_levels": [{"charges": "+1/-1", "above_valence_band_eV": 2.33, "below_conduction_band_eV": 2.99}], "formation_energy_with_fermi_level_at_valence_band_top_eV": {"+1": -0.17, "0": 2.42, "-1": 4.48}, "formation_energy_with_fermi_level_in_mid_gap_eV": 1.82, "growth_for_these_energies": {"favours_the_defect": "most", "chemical_potentials_from_elements_at_0_K_eV": {"Sn": 0.0, "La": -5.54}, "in_equilibrium_with": ["elemental Sn", "solid La₂Sn₂O₇ from the Materials Project", "solid Al₂O₃ from the Materials Project"]}, "capture_of_a_carrier": {"charge_before": 1, "captures": "electron", "zero_phonon_line_eV": 2.73, "relaxation_energy_eV": 1.62, "mean_phonon_energy_meV": 57, "huang_rhys_factor": 28.6, "classical_barrier_to_nonradiative_capture_eV": 0.19, "emission_peak_if_radiative_eV": 1.11, "emission_width_at_300_K_eV": 0.8}}, "bader_charges": {"method": "Bader's partition of r²SCAN's density in our DFT code, on VASP's structures and spins, in units of e. They are usually much smaller than formal charges.", "by_the_cell's_charge": {"+1": {"guest": 2.42, "atom_that_it_replaces": 2.15, "nearest_neighbours": [{"element": "O", "count": 6, "mean_charge": -1.51, "in_the_perfect_crystal": -1.58}]}, "−1": {"guest": 1.44, "atom_that_it_replaces": 2.15, "nearest_neighbours": [{"element": "O", "count": 12, "mean_charge": -1.58, "in_the_perfect_crystal": -1.58}]}}}, "second_code": {"method": "Our DFT code repeated the stable states in r²SCAN as single points on VASP's structures and spins, with its own PAW files and its own energies of the elements. It then searched each for a lower electronic state, with the spin free and the atoms held. The structures, the band edges, any change in a larger supercell and any hydrogen-like estimate are taken from the first calculation, so those aren't checked.", "levels_above_valence_band": {"(+1/−1)": {"VASP_eV": 2.33, "dft_eV": 2.38, "difference_as_percent_of_the_gap": 0.9}}, "formation_energy_from_the_elements_in_mid_gap": {"VASP_eV": 7.41, "dft_eV": 7.36, "difference_as_percent": -0.7}, "search_by_charge": {"+1": "It found no state more than 0.05 eV lower.", "−1": "It found no state more than 0.05 eV lower."}}, "g0w0": {"method": "Our DFT code ran G₀W₀ from r²SCAN, without spin–orbit coupling, on the host's own cell, with a k-mesh of 3×3×3, and on the defect's closed shells, with the supercell's 80 sites and one k-point. A closed shell's quasiparticle gives the level with the atoms held, and our own code corrects that for the cell's size, taking its charge as a point. VASP's energy of the relaxation that follows is added where an electron leaves, and subtracted where one arrives. A level that takes several electrons at once is the mean of its steps. These levels weren't converged in the cell's size or checked against measurements, and a d or f level can depend strongly on the functional from which G₀W₀ starts.", "host's_gap_eV": 5.89, "levels": {"(+1/−1)": {"r²SCAN's_level_as_percent_of_HSE06's_gap": 44, "G₀W₀'s_level_above_its_valence_band_eV": 2.3, "as_percent_of_its_gap": 39, "steps": [{"from_charge": 1, "to_charge": 0, "G₀W₀'s_level_with_the_atoms_held_eV": 4.26, "r²SCAN's_relaxation_energy_eV": 1.62, "change_in_a_larger_supercell_eV": 0.02}, {"from_charge": -1, "to_charge": 0, "G₀W₀'s_level_with_the_atoms_held_eV": 0.88, "r²SCAN's_relaxation_energy_eV": 1.09, "change_in_a_larger_supercell_eV": -0.04}]}}}}, "HSE06": {"method": {"name": "HSE06 supercell at one k-point, with the atoms relaxed from where r²SCAN left them after a search in PBEsol, and corrected for its size, with r²SCAN's changes of energy in a larger supercell of 200 atoms", "program": "Our DFT code, after the semilocal runs in VASP 6.6.1, with our own scripts for the search, the relaxations and the size correction", "known_error": "As it's run here, 19 levels of single donors were 0.10 eV from measured ones on average, or 32% of their mean depth. It gave no value for 1 more, which may be the harder ones. The tests of the method as it's run here weren't blind: the calculation, and our rules for which values count, were refined after results on those cases had been seen, though nothing was fitted to them. With an earlier build of VASP, no larger supercell and the atoms held, a blind test missed our pass mark on 20 donors, whose depths were 0.13 eV from measured ones on average (59% of the mean depth)."}, "values": {"host_band_gap_eV": 5.48, "stable_charges": [1, -1], "transition_levels": [{"charges": "+1/-1", "above_valence_band_eV": 2.4, "below_conduction_band_eV": 3.08}]}}, "DD-RSH-CAM": {"method": {"name": "DD-RSH-CAM supercell at one k-point, with the atoms relaxed from where r²SCAN left them after a search in PBEsol, and corrected for its size, with r²SCAN's changes of energy in a larger supercell of 200 atoms", "program": "Our DFT code, after the semilocal runs in VASP 6.6.1, with our own scripts for the search, the relaxations and the size correction", "known_error": "As it's run here, 20 levels of single donors were 0.15 eV from measured ones on average, or 50% of their mean depth, and mostly too deep. The tests of the method as it's run here weren't blind: the calculation, and our rules for which values count, were refined after results on those cases had been seen, though nothing was fitted to them. With an earlier build of VASP, no larger supercell and the atoms held, a blind test missed our pass mark on 17 donors, whose depths were 0.19 eV from measured ones on average (79% of the mean depth)."}, "values": {"host_band_gap_eV": 6.42, "stable_charges": [1, -1], "transition_levels": [{"charges": "+1/-1", "above_valence_band_eV": 3.15, "below_conduction_band_eV": 3.27}]}}}, "agreement": "The functionals r²SCAN, HSE06 and DD-RSH-CAM agree that this defect can turn positive (a donor level) or negative (an acceptor level), and that it is stable at a charge of +1 and −1. A level counts here however deep it is, and needn't dope the crystal. The one level that can be compared is (+1/−1): r²SCAN, HSE06 and DD-RSH-CAM put it 44%, 44% and 49% of the way up their gaps, and differ by 5% of the gap. These results aren't independent: the hybrids start from r²SCAN's structures and spins, or from each other's, and try no other charge, and r²SCAN takes HSE06's band edges.", "formation_energy_from_the_elements_in_mid_gap": {"about": "The guest comes from its element at 0 K, and any atom that it replaces returns to its own, so no compound limits their chemical potentials. The Fermi level is in the middle of HSE06's gap, and each method has its own lowest charge there. The elements have r²SCAN's structures and magnetic orders in each method, but for weak moments and moves worth under 0.05 eV, and any change that r²SCAN found in a larger supercell is added in each. Unless it's noted otherwise, the r²SCAN and rev-vdW-DF2 values are VASP's, shifted by our DFT code's difference from it on single points in r²SCAN. The HSE06 value comes from the same code and supercells as its levels, with no dispersion forces. The rev-vdW-DF2 value comes from single points in VASP on r²SCAN's structures and spins, at each charge within 0.5 eV of the lowest in r²SCAN. HSE06's and rev-vdW-DF2's formation energies haven't been checked against measurements. HSE06's value rests on elemental La, and a hybrid is poorly suited to a metal with partly filled d bands.", "r²SCAN": {"program": "VASP, shifted towards our DFT code", "charge": -1, "energy_eV": 7.36}, "HSE06": {"program": "our DFT code", "charge": -1, "energy_eV": 7.24, "by_charge_with_fermi_level_at_valence_band_top_eV": {"+1": 5.17, "−1": 9.98}}, "rev-vdW-DF2": {"program": "VASP, shifted towards our DFT code", "charge": -1, "energy_eV": 6.53}, "agreement": {"on_the_sign": "they agree", "spread_eV": 0.83, "spread_as_percent_of_the_mean_size": 12}}, "explaining_quantities": {"about": "These are for the first supercell, and the charges that came out stable, except those whose energy is only an estimate. Each functional relaxes from the last one's structure, and stops once it's predicted to gain under 8 meV more (16 in r²SCAN, after its first step), so distances may be a few hundredths of an Å off its own minimum, or still the last one's. One k-point can split bonds that should be equal, by as much as 6% for a soft centre in a narrow gap, and so a splitting of that size doesn't show a real distortion. A guest's move off its site may be false too. Orbitals are Kohn–Sham ones at the supercell's one k-point, which misses the band edges, and count from that functional's own valence-band top with no correction for the cell's charge, so they aren't transition levels. The nearest atoms needn't all be bonded.", "host_band_edges_on_r²SCAN's_structure_with_the_mean_potentials_aligned": {"r²SCAN": {"valence_band_top_eV": 0.0, "conduction_band_bottom_eV": 4.39}, "HSE06": {"valence_band_top_eV": -0.78, "conduction_band_bottom_eV": 4.54}}, "host_static_permittivity_in_r²SCAN_principal_values": [26.1, 26.1, 29.2], "r²SCAN": {"moments_and_shares": "within VASP's atomic spheres", "nearest_atoms_of_the_replaced_atom_Å": {"O": [2.52, 2.52, 2.52, 2.68, 2.68, 2.68, 2.68, 2.68, 2.68, 2.84, 2.85, 2.85]}, "by_charge": {"+1": {"nearest_atoms_Å": {"O": [2.15, 2.15, 2.16, 2.21, 2.22, 2.22, 3.01, 3.01, 3.01], "Al": [2.87, 3.14, 3.14]}, "guest_off_its_site_Å": 0.53, "largest_move_of_a_host_atom_Å": 0.43, "the_cell's_moment_μB": 0, "highest_filled_orbital": {"eV": -0.1, "percent_on_the_guest": 0}, "lowest_empty_orbital": {"eV": 2.79, "percent_on_the_guest": 45}}, "-1": {"nearest_atoms_Å": {"O": [2.57, 2.59, 2.59, 2.7, 2.71, 2.71, 2.75, 2.76, 2.77, 2.87, 2.88, 2.89]}, "guest_off_its_site_Å": 0.03, "largest_move_of_a_host_atom_Å": 0.07, "the_cell's_moment_μB": 0, "highest_filled_orbital": {"eV": 0.75, "percent_on_the_guest": 37}, "lowest_empty_orbital": {"eV": 4.81, "percent_on_the_guest": 2}}}}, "HSE06": {"moments_and_shares": "Hirshfeld's and Voronoi's, in our DFT code", "nearest_atoms_of_the_replaced_atom_Å": {"O": [2.49, 2.49, 2.5, 2.68, 2.68, 2.69, 2.69, 2.69, 2.69, 2.86, 2.88, 2.88]}, "by_charge": {"+1": {"nearest_atoms_Å": {"O": [2.12, 2.12, 2.12, 2.19, 2.2, 2.2, 3.03, 3.03, 3.03], "Al": [2.85, 3.13, 3.13]}, "guest_off_its_site_Å": 0.55, "largest_move_of_a_host_atom_Å": 0.44, "the_cell's_moment_μB": 0, "highest_filled_orbital": {"eV": -0.08, "percent_on_the_guest": 0}, "lowest_empty_orbital": {"eV": 4.27, "percent_on_the_guest": 37}}, "-1": {"nearest_atoms_Å": {"O": [2.55, 2.56, 2.57, 2.69, 2.72, 2.73, 2.76, 2.76, 2.79, 2.89, 2.9, 2.92]}, "guest_off_its_site_Å": 0.03, "largest_move_of_a_host_atom_Å": 0.07, "the_cell's_moment_μB": 0, "highest_filled_orbital": {"eV": 1.03, "percent_on_the_guest": 33}, "lowest_empty_orbital": {"eV": 6.0, "percent_on_the_guest": 2}}}}, "DD-RSH-CAM": {"moments_and_shares": "Hirshfeld's and Voronoi's, in our DFT code", "nearest_atoms_of_the_replaced_atom_Å": {"O": [2.5, 2.51, 2.51, 2.68, 2.68, 2.68, 2.69, 2.69, 2.69, 2.86, 2.86, 2.87]}, "by_charge": {"+1": {"nearest_atoms_Å": {"O": [2.1, 2.11, 2.11, 2.16, 2.17, 2.17, 3.03, 3.03, 3.03], "Al": [2.83, 3.12, 3.12]}, "guest_off_its_site_Å": 0.58, "largest_move_of_a_host_atom_Å": 0.48, "the_cell's_moment_μB": 0, "highest_filled_orbital": {"eV": -0.1, "percent_on_the_guest": 0}, "lowest_empty_orbital": {"eV": 5.66, "percent_on_the_guest": 37}}, "-1": {"nearest_atoms_Å": {"O": [2.56, 2.57, 2.58, 2.69, 2.72, 2.72, 2.76, 2.76, 2.79, 2.88, 2.89, 2.91]}, "guest_off_its_site_Å": 0.03, "largest_move_of_a_host_atom_Å": 0.07, "the_cell's_moment_μB": 0, "highest_filled_orbital": {"eV": 1.23, "percent_on_the_guest": 36}, "lowest_empty_orbital": {"eV": 7.03, "percent_on_the_guest": 2}}}}}, "structure": {"host": {"relaxed_in": "r²SCAN", "relaxed_by": "our DFT code", "cell": {"a": 5.369, "c": 13.111}, "sites": [["La", "6a", 0, 0, 0.25], ["Al", "6b", 0, 0, 0], ["O", "18e", 0.47, 0, 0.25]], "starting_structure": "a measured one from the Crystallography Open Database"}, "defect_in_r²SCAN": {"supercell_vectors_Å": [[-5.369, 3.1, 8.74], [-5.369, -3.1, -8.74], [0.0, -6.199, 8.74]], "the_16_nearest_atoms_from_the_guest_by_charge_Å": {"+1": [["O", -1.03, 1.82, -0.51], ["O", -1.07, -1.8, -0.51], ["O", 2.1, -0.03, -0.5], ["O", 0.27, -1.47, 1.62], ["O", 1.15, 0.98, 1.63], ["O", -1.42, 0.51, 1.63], ["Al", 0.0, 0.0, 2.87], ["O", -2.95, 0.02, -0.55], ["O", 1.45, -2.58, -0.56], ["O", 1.5, 2.54, -0.56], ["Al", 2.65, 1.58, 0.56], ["Al", -2.69, 1.5, 0.56], ["Al", 0.04, -3.09, 0.56], ["O", 1.28, -0.98, -2.84], ["O", -1.5, -0.61, -2.84], ["O", 0.22, 1.61, -2.85]], "-1": [["O", 2.57, 0.0, -0.02], ["O", -1.3, -2.24, -0.02], ["O", -1.29, 2.24, -0.03], ["O", 0.15, -1.57, 2.19], ["O", 1.28, 0.93, 2.2], ["O", -1.44, 0.67, 2.2], ["O", 1.29, -0.91, -2.26], ["O", -1.45, -0.65, -2.26], ["O", 0.15, 1.59, -2.26], ["O", 1.43, -2.49, -0.03], ["O", -2.88, 0.0, -0.02], ["O", 1.44, 2.5, -0.03], ["Al", 0.0, 0.01, 3.25], ["Al", -0.01, -3.09, 1.06], ["Al", 2.67, 1.55, 1.06], ["Al", -2.68, 1.55, 1.06]]}}}, "notes": {"on all the methods": ["Charges from +1 to −1 were calculated, in a supercell of 80 atoms whose images lie 10.7 Å apart. There, at one mean-value k-point, away from Γ, VASP relaxed 45 defect structures with PBEsol, and then, with r²SCAN, the best at each charge that the defect held. A relaxation stops, often at its first step in the second functional, once it is predicted to gain under 4 meV more in the first or 8 meV in the second (16 after its first step), and that gain is counted. One that runs out of steps may have up to 50 meV left. The size correction (after Kumagai and Oba) uses a static permittivity of 26 to 29 by axis. Of the structures in PBEsol, 28 began from random distortions, at charges of +1, 0 and −1. Where PBEsol left other forms near the best there, the lowest few were relaxed in r²SCAN too. Last, four in PBEsol began from the best structure of a nearby charge. That stage found no clearly lower state that is counted. Since the first supercell's size can decide between close structures, one more of them, at a charge of −1, was relaxed in r²SCAN in a larger one too. No clearly lower state came of that.", "Much of the conduction-band bottom lies on La, whose 4f levels r²SCAN misplaces, so the defect's levels are less sure than usual.", "Only the nearest neighbours are listed, so longer bonds may be left out.", "Every value leaves out spin–orbit coupling, which in r²SCAN hardly changes the host's gap.", "The host was relaxed with its symmetry kept. On a coarser k-mesh that both codes took, VASP's gap with the supercell's PAW files differs from our DFT code's in HSE06 by +0.005 eV (+0.1%), and in DD-RSH-CAM by +0.012 eV (+0.2%).", "DD-RSH-CAM's share of exact exchange comes from the electronic permittivity in r²SCAN, and wasn't made self-consistent. Fitted to the screening in the random-phase approximation on r²SCAN's bands, its inverse range is 1.53 Å⁻¹.", "The search can still miss a lower structure. In 91 settled defects of a random sample, twelve further random starting structures at each charge that they held lowered the least energy at some Fermi level by over 0.1 eV in 11, in r²SCAN's first supercell. The median of those falls was 0.4 eV (17% of the gap), and the largest 1.9 eV. Counting unstable charges too, 27 of 424 states fell by over 0.1 eV. This record's values include no such further random structures.", "To scale any error here, 0.1 eV is 1.9% of this crystal's gap in HSE06. The tests and other runs of ours that the methods' notes cite mostly used earlier builds of the programs."], "on r²SCAN": ["Aligned by the mean electrostatic potential, HSE06's valence-band top lies 0.78 eV below r²SCAN's, and its conduction-band bottom 0.14 eV above r²SCAN's, whose gap is 4.39 eV with the supercell's settings. Unless it is said below, a deep level stays put while those edges move, so its depth changes by that edge's shift.", "With r²SCAN, VASP also relaxed the states that are stable or nearly so in a larger supercell, of 200 atoms whose images lie 14.2 Å apart, and corrected them likewise. That changed their energies by +0.02 eV at +1, +0.05 eV at 0 and +0.01 eV at −1. The results include those changes, while the structures and the relaxation that follows a capture are the first cell's. Any other charge takes the change of the nearest one that was repeated. Counting from the valence-band top, the first cell alone gave (+1/−1) at 2.34 eV.", "The level (+1/−1) takes more than one electron at once (negative U), and there the charge 0 lies 0.26 eV higher.", "At a charge of +1, it has 9 O at 2.15 to 3.01 Å, where La had 12 O at 2.52 to 2.85 Å (of which 3 O are now 3.27 Å away), and lies 0.5 Å off the site. At a charge of −1, it has 12 O at 2.57 to 2.89 Å, where La had 12 O at 2.52 to 2.85 Å.", "At a charge of +1 the defect can capture an electron from the conduction-band bottom, which frees 2.73 eV. The atoms then move, by 2.9 amu^½ Å in mass-weighted distance, and give 1.62 eV to phonons, so the emission peaks at 1.11 eV. Of that relaxation, 0.40 eV is the correction for the cell's size, mostly for the ions' polarisation beyond it. The motion and its forces are only those within the cell. By the forces that set off that motion, the phonons' mean energy is 57 meV, and so the Huang–Rhys factor is 29. That makes the band 0.71 eV wide at half its height in the cold, and 0.80 eV at 300 K. The two states' parabolas cross 0.19 eV up, which is the classical barrier to capture without light. Any error in HSE06's gap passes into these energies. This capture is at the level (+1/0), 2.59 eV above the valence-band top and 2.73 eV below the conduction-band bottom. That isn't among the levels above, since the state at a charge of 0 misses being stable by 0.26 eV where it comes nearest. In that state, with one unpaired electron and 41% of the atoms' spin on one Sn, it has 9 O at 2.29 to 2.96 Å, where La had 12 O at 2.52 to 2.85 Å (of which 3 O are now 3.12 to 3.15 Å away), and lies 0.4 Å off the site. Stiff modes rule the phonons' mean energy, so the Huang–Rhys factor is a lower bound. In our tests of an earlier version of this method in GaN, emission peaks were 0.15 to 0.9 eV too low, or 4 to 26% of its gap.", "O₂ is taken as no richer than at 1000 K and 1 bar, and all else is at 0 K. With the Fermi level less than 0.17 eV above the valence-band top, or less than 0.83 eV below the conduction-band bottom, its energy is below zero, so it would form until it had pushed the Fermi level back.", "HSE06 often makes so wide a gap too narrow, by a few tenths of an eV or, in the widest, by over 2 eV, so levels may lie further from one edge or both than is given, and one just inside the true gap may be missed. The edges' error also passes into the formation energies of charged states, and of those with a shallow or localised carrier.", "The chemical potentials rest on energies at 0 K in r²SCAN, by our DFT code, of the elements, the host and any competing phases, each relaxed within its symmetry and searched for lower magnetic states in small cells. Those phases were picked from lists of known and predicted crystals by earlier calculations and learned potentials' estimates, so one may have been missed. Unmeasured cells that seem to be only the host with a little of the guest weren't counted."], "on HSE06": ["Our DFT code then relaxed the perfect cell and three of the defect's structures in HSE06, on the same lattice. The perfect cell's atoms moved by up to 0.03 Å, which gained 0.03 eV, and the defect's structures were given the same moves beforehand. The valence-band top and the gap of 5.48 eV are HSE06's by our DFT code for the crystal's own cell, whose atoms were relaxed likewise, but on a k-mesh and with its symmetry kept. That widened the gap by 0.16 eV.", "At each structure's end our DFT code searched for a lower electronic state, with the net spin free. The atoms were held in that search, so it can miss a state that is lower only once they have moved. For the states that count it found none more than 0.03 eV lower.", "With r²SCAN, VASP also relaxed the states that are stable or nearly so in a larger supercell, of 200 atoms whose images lie 14.2 Å apart, and corrected them likewise. That changed their energies by +0.02 eV at +1, +0.05 eV at 0 and +0.01 eV at −1. HSE06 wasn't run in that cell, and its energies at those charges are given the same changes. Any other charge takes the change of the nearest one that was repeated.", "As the Fermi level rises through the gap, the defect's charge goes from +1 to −1. (+1/−1) lies 2.40 eV above the valence-band top and 3.08 eV below the conduction-band bottom. It takes more than one electron at once (negative U), and there the charge 0 lies 0.38 eV higher.", "Counting from the valence-band top, the study from r²SCAN's energies, in HSE06's gap of 5.32 eV on r²SCAN's structure, has (+1/−1) at 2.33 eV.", "At a charge of +1, it has 9 O at 2.12 to 3.03 Å, where La had 12 O at 2.49 to 2.87 Å (of which 3 O are now 3.30 Å away), and lies 0.6 Å off the site. At a charge of −1, it has 12 O at 2.55 to 2.92 Å, where La had 12 O at 2.49 to 2.87 Å.", "The defect's own relaxation in HSE06 gained 0.03 eV at +1, 0.02 eV at 0 and 0.01 eV at −1.", "The following capture's numbers are only for information, and aren't settled, since one of its two states isn't counted as stable. At a charge of 0 the defect can capture a hole from the valence-band top, which frees 2.79 eV. The atoms then move, by 3.0 amu^½ Å in mass-weighted distance, and give 1.59 eV to phonons, so the emission peaks at 1.19 eV. Of that relaxation, 0.44 eV is the correction for the cell's size, mostly for the ions' polarisation beyond it. The motion and its forces are only those within the cell. By the forces that set off that motion, the phonons' mean energy is 47 meV, and so the Huang–Rhys factor is 34. That makes the band 0.64 eV wide at half its height in the cold, and 0.76 eV at 300 K. The two states' parabolas cross 0.22 eV up, which is the classical barrier to capture without light. Any error in HSE06's gap passes into these energies. This capture is at the level (+1/0), 2.79 eV above the valence-band top and 2.69 eV below the conduction-band bottom. That isn't among the levels above, since the state at a charge of 0 misses being stable by 0.38 eV where it comes nearest. In that state, with one unpaired electron and 39% of the atoms' spin on one Sn, it has 9 O at 2.27 to 2.99 Å, where La had 12 O at 2.49 to 2.87 Å (of which 3 O are now 3.15 to 3.19 Å away), and lies 0.4 Å off the site.", "HSE06 often makes so wide a gap too narrow, by a few tenths of an eV or, in the widest, by over 2 eV, so levels may lie further from one edge or both than is given, and one just inside the true gap may be missed."], "on DD-RSH-CAM": ["Our DFT code then relaxed the perfect cell and three of the defect's structures in DD-RSH-CAM, on the same lattice. The perfect cell's atoms moved by up to 0.02 Å, which gained 0.02 eV, and the defect's structures were given the same moves beforehand. The valence-band top and the gap of 6.42 eV are DD-RSH-CAM's by our DFT code for the crystal's own cell, whose atoms were relaxed likewise, but on a k-mesh and with its symmetry kept. That widened the gap by 0.10 eV. DD-RSH-CAM's share of exact exchange falls from 100% at short range to 23% at long range, which is the inverse of the crystal's electronic permittivity, and is half way between at 0.3 Å.", "At each structure's end our DFT code searched for a lower electronic state, with the net spin free. The atoms were held in that search, so it can miss a state that is lower only once they have moved. For the states that count it found none more than 0.03 eV lower.", "With r²SCAN, VASP also relaxed the states that are stable or nearly so in a larger supercell, of 200 atoms whose images lie 14.2 Å apart, and corrected them likewise. That changed their energies by +0.02 eV at +1, +0.05 eV at 0 and +0.01 eV at −1. DD-RSH-CAM wasn't run in that cell, and its energies at those charges are given the same changes. Any other charge takes the change of the nearest one that was repeated.", "As the Fermi level rises through the gap, the defect's charge goes from +1 to −1. (+1/−1) lies 3.15 eV above the valence-band top and 3.27 eV below the conduction-band bottom. It takes more than one electron at once (negative U), and there the charge 0 lies 0.39 eV higher.", "Counting from the valence-band top, the study from r²SCAN's energies, in HSE06's gap of 5.3 eV, has (+1/−1) at 2.33 eV. That puts (+1/−1) 2.99 eV below HSE06's conduction-band bottom.", "At a charge of +1, it has 9 O at 2.10 to 3.03 Å, where La had 12 O at 2.51 to 2.86 Å (of which 3 O are now 3.33 Å away), and lies 0.6 Å off the site. At a charge of −1, it has 12 O at 2.56 to 2.91 Å, where La had 12 O at 2.51 to 2.86 Å.", "The defect's own relaxation in DD-RSH-CAM gained 0.05 eV at +1, 0.04 eV at 0 and 0.01 eV at −1.", "The following capture's numbers are only for information, and aren't settled, since one of its two states isn't counted as stable. At a charge of 0 the defect can capture a hole from the valence-band top, which frees 3.53 eV. The atoms then move, by 3.1 amu^½ Å in mass-weighted distance, and give 1.76 eV to phonons, so the emission peaks at 1.77 eV. Of that relaxation, 0.45 eV is the correction for the cell's size, mostly for the ions' polarisation beyond it. The motion and its forces are only those within the cell. By the forces that set off that motion, the phonons' mean energy is 47 meV, and so the Huang–Rhys factor is 37. That makes the band 0.68 eV wide at half its height in the cold, and 0.80 eV at 300 K. The two states' parabolas cross 0.44 eV up, which is the classical barrier to capture without light. Any error in DD-RSH-CAM's gap passes into these energies. This capture is at the level (+1/0), 3.53 eV above the valence-band top and 2.88 eV below the conduction-band bottom. That isn't among the levels above, since the state at a charge of 0 misses being stable by 0.39 eV where it comes nearest. In that state, with one unpaired electron and 41% of the atoms' spin on one Sn, it has 9 O at 2.22 to 2.99 Å, where La had 12 O at 2.51 to 2.86 Å (of which 3 O are now 3.19 to 3.22 Å away), and lies 0.5 Å off the site.", "In our tests on oxides of Zn, Cd or main-group metals, DD-RSH-CAM's gap was usually wider than the measured one, in nine of them by 0.7 eV on average. So this gap may be too wide, and levels may lie nearer one edge or both than is given."]}, "run_times": ["HSE06 single point, with a search for lower states, in our DFT code, 2 runs (80 atoms): 156 to 240 s each on 8 vCPUs (AMD EPYC, Intel Xeon).", "HSE06 relaxation, with a search for lower states, in our DFT code, 4 runs (80 atoms): 300 to 980 s each on 8 vCPUs (AMD EPYC, Intel Xeon).", "HSE06 band edges of the host in our DFT code (10 atoms): 9 s on 16 vCPUs (AMD EPYC).", "HSE06 relaxation of the host's own cell in our DFT code (10 atoms): 35 s on 8 vCPUs (Intel Xeon).", "HSE06 band edges of the host in our DFT code (10 atoms): 36 s on 8 vCPUs (Intel Xeon).", "DD-RSH-CAM single point, with a search for lower states, in our DFT code, 2 runs (80 atoms): 349 to 412 s each on 8 vCPUs (AMD EPYC, Intel Xeon).", "DD-RSH-CAM relaxation, with a search for lower states, in our DFT code, 4 runs (80 atoms): 354 to 3,698 s each on 8 vCPUs (AMD EPYC, Intel Xeon).", "DD-RSH-CAM band edges of the host in our DFT code (10 atoms): 19 s on 16 vCPUs (AMD EPYC).", "DD-RSH-CAM relaxation of the host's own cell in our DFT code (10 atoms): 54 s on 8 vCPUs (Intel Xeon).", "DD-RSH-CAM band edges of the host in our DFT code (10 atoms): 38 s on 8 vCPUs (AMD EPYC).", "HSE06 single point of a reference in our DFT code, 2 runs (2 to 4 atoms): 22 to 67 s each on 8 vCPUs (AMD EPYC).", "r²SCAN single point, with a search for lower states, in our DFT code, 3 runs (80 atoms): 42 to 153 s each on 8 vCPUs (AMD EPYC, Intel Xeon).", "r²SCAN single point of a reference in our DFT code, 2 runs (2 to 4 atoms): 3 to 5 s each on 8 vCPUs (AMD EPYC).", "G₀W₀ of the host in our DFT code (10 atoms): 23 s on 16 vCPUs (Intel Xeon).", "G₀W₀ of a doped supercell in our DFT code, 2 runs (80 atoms): 52 to 189 s each on 16 vCPUs (AMD EPYC, Intel Xeon)."]}